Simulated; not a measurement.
{"formula": "TlPb2InCl8", "space_group": "P2/m", "property": "spin–orbit splittings at the band edges", "method": {"name": "r²SCAN with spin–orbit coupling", "program": "dft", "known_error": "In our tests on 11 semiconductors with no atom heavier than tellurium, r²SCAN's split-off energies were typically 5% under the measured ones (in Carrier and Wei, arXiv:cond-mat/0403409), while its gaps are usually too narrow, and its spin splittings have had only one test against measurement (Sakano et al., arXiv:1205.3005)."}, "notes": ["The bands, and so the gap, were made self-consistent with spin–orbit coupling, with no atom moved.", "The crystal has an inversion, which with time reversal keeps every level twofold, so no band's spins are split.", "Coordinates of k are in the reciprocal axes of the conventional cell.", "The remaining notes are on the crystal's structure and ground state.", "Without spin–orbit coupling, the gap in r²SCAN+rVV10 of a halide of Tl or Pb is typically about 10% too narrow.", "With spin–orbit coupling a gap in r²SCAN+rVV10 is usually too narrow, so it needn't be nearer the real one than the gap without."], "values": {"r²SCAN_gap_without_the_coupling_eV": 2.68, "r²SCAN_gap_with_the_coupling_eV": 2.51, "valence_top_at": "near k = (0.19, 0.5, −0.14)", "conduction_bottom_at": "near k = (0.28, 0.5, 0.28)", "valence_spin_splitting_meV": 0, "valence_spin_splitting_coefficient_α_eV_Å": 0, "conduction_spin_splitting_meV": 0, "conduction_spin_splitting_coefficient_α_eV_Å": 0}, "structure": {"cell": {"a": 6.384, "b": 8.732, "c": 6.544, "beta": 90.53}, "sites": [["Tl", "1a", 0, 0, 0], ["Pb", "2l", 0.5, 0.2545, 0.5], ["In", "1b", 0, 0.5, 0], ["Cl", "2m", 0.2575, 0, 0.6085], ["Cl", "2n", 0.2168, 0.5, 0.6727], ["Cl", "4o", 0.241, 0.2946, 0.1377]], "relaxed_in": "r²SCAN+rVV10", "starting_structure": "a calculated one from the Alexandria database"}, "ground_state": {"method": "r²SCAN+rVV10", "program": "dft", "energy_above_hull_meV_per_atom": 82, "magnetic_order": "none"}, "notes_on_the_results": {"notes": ["Without the coupling, neither edge is a threefold level that lies clear of the other bands, so no split-off energy is given."]}, "run_times": {"this_property": ["r²SCAN single point, 2 runs (12 atoms): 14 s (36 k-points) and 26 s (96 k-points) on 4 vCPUs (Intel Xeon).", "r²SCAN single point with band energies, 2 runs (12 atoms, 36 k-points): 6 s (bands at 43 k-points) and 13 s (bands at 90 k-points) on 16 vCPUs.", "r²SCAN single point with band energies (12 atoms, 36 k-points, bands at 20 k-points): 17 s on 4 vCPUs (Intel Xeon).", "r²SCAN+SOC single point with band energies (12 atoms, 36 k-points, with a search for the band edges over many further k-points): 30 s on 16 vCPUs (Intel Xeon).", "Together these used 17 vCPU-minutes."]}}